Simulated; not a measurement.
{"formula": "NdCuS2", "space_group": "P2_1/c", "property": "point defect", "of": {"defect": "interstitial S"}, "method": {"name": "r²SCAN supercell at one k-point, searched from several starting structures in PBEsol, corrected for its size, and set against HSE06's band edges", "program": "VASP 6.6.1, with our DFT code for the band edges and the permittivity, and pydefect 0.10.1 for the correction"}, "notes": ["Charges from +2 to −2 were calculated, in a supercell of 48 atoms whose images lie 9.7 Å apart. There, at one mean-value k-point, away from Γ, VASP relaxed 16 defect structures with PBEsol, and then, with r²SCAN, the best at each charge that the defect held. A relaxation stops, often at its first step in the second functional, once it is predicted to gain under 4 meV more in the first or 8 meV in the second, and that gain is counted. One that runs out of steps may have up to 50 meV left. The size correction (after Kumagai and Oba) uses a static permittivity of 16.0 to 19.3 by axis.", "Aligned by the mean electrostatic potential, HSE06's valence-band top lies 0.58 eV below r²SCAN's, and its conduction-band bottom 0.10 eV above r²SCAN's, whose gap is 1.39 eV with the supercell's settings. The 4f electrons of Nd are held in the core, so any band edge, level or trapping that they would bring is left out. Unless it is said below, a deep level stays put while those edges move, so its depth changes by that edge's shift.", "The remaining notes are on the crystal's structure and ground state.", "Nd is calculated as trivalent, with its 4f electrons held in the core, so their moment and levels are left out. Its PAW file is pslibrary's, regenerated with an added f projector that was set by agreement with VASP.", "r²SCAN puts Cu's and Ag's filled d levels too high, so such a compound's gap is typically 0.6 to 1.1 eV too narrow, and can close."], "caution": "The crystal's structure or ground state is in some doubt; see the notes after the results.", "values": {"host_band_gap_eV": 2.07, "stable_charges": [0, -2], "further_charges_may_be_stable": true, "transition_levels": [{"charges": "0/-2", "above_valence_band_eV": 1.78, "below_conduction_band_eV": 0.29}], "formation_energy_with_fermi_level_at_valence_band_top_eV": {"+2": 2.18, "+1": 1.75, "0": 1.51, "-2": 5.06}, "formation_energy_with_fermi_level_in_mid_gap_eV": 1.51, "growth_for_these_energies": {"favours_the_defect": "most", "chemical_potentials_from_elements_at_0_K_eV": {"S": -0.22}, "in_equilibrium_with": ["solid CuS from the Materials Project", "solid Nd₁₀S₁₉ from the Materials Project"]}, "opposite_growth": {"chemical_potentials_from_elements_at_0_K_eV": {"S": -0.94}, "in_equilibrium_with": ["elemental Cu", "solid Nd₂S₃ from the Materials Project"], "adds_to_formation_energy_eV": 0.72}}, "structure": {"cell": {"a": 6.522, "b": 7.19, "c": 6.863, "beta": 97.74}, "sites": [["Nd", "4e", 0.191, 0.0514, 0.3013], ["Cu", "4e", 0.4232, 0.6594, 0.4465], ["S", "4e", 0.0861, 0.7256, 0.4983], ["S", "4e", 0.4128, 0.1154, 0.7239]], "relaxed_in": "r²SCAN", "starting_structure": "a measured one from the Crystallography Open Database"}, "ground_state": {"method": "r²SCAN", "program": "our DFT code", "energy_above_hull_meV_per_atom": 0, "magnetic_order_without_4f_moments": "none"}, "notes_on_the_results": {"notes": ["The level (0/−2) is where those two charges cross, but the charge −1 may be stable between them, since the search for a trapped hole found only one that has at most a quarter of its orbital on any one atom, and whose depth this method can't give. Such a carrier can still be a small polaron that one atom shares with its neighbours. By r²SCAN or r²SCAN+rVV10, with the self-interaction taken out, most that we examined had over two thirds of their orbital on seven atoms. The charge of 0 may not be stable at all, since the state at a charge of −1 may lie lower. No positive state was found to be stable in the gap (though the crossing (+1/0) lies only 0.23 eV inside the valence band).", "At a charge of −2, it has 2 Cu at 2.30 Å and 2 Nd at 2.71 to 2.89 Å, and one Cu atom has moved 2.0 Å away from it. At a charge of 0, it has 1 S at 2.04 Å and 2 Cu at 2.27 to 2.33 Å, and one S atom has moved 0.9 Å away from it.", "At a charge of +2 it or the atoms near it can rearrange, but the best such structure that was found misses being stable by 0.67 eV where it comes nearest: it has 3 S at 2.14 to 2.57 Å and 1 Cu at 2.24 Å.", "From its element at 0 K, whatever else that would form, it costs 0.22 eV less.", "These further numbers aren't settled. A state at a charge of −1 isn't counted, since a carrier might trap itself more deeply. If it is counted, then by r²SCAN's own states, at +2, +1, 0, −1 and −2, the metastable (−1/−2) lies 0.60 eV below the conduction-band bottom. At a charge of −1 the search for a trapped hole found one that is bound by 1.16 eV, but only 22% of it lies on its leading atom. The distortion that traps the hole costs 0.38 eV, so that its light would peak at 0.53 eV.", "At a charge of +1, where it isn't stable, the last carriers may be the band's own, which only so small a cell holds near the defect. Only its likeliest places were calculated, so a lower one may have been missed. At a charge of −2 it has pushed one Cu so far that it may have taken that atom's site, and left that atom as the interstitial. The two may then cost less apart. Only the nearest neighbours are listed, so longer bonds may be left out.", "The remaining notes are on the crystal's structure and ground state.", "Learned potentials relaxed some other structures of this formula and put them higher, and DFT didn't calculate them, so one may still be lower."], "on_the_method": {"known_error": "This sort of defect wasn't checked systematically, but donors' levels deeper than 0.1 eV were 0.4 eV from measured ones on average, and anion vacancies' 0.6 eV; formation energies were 0.5 eV off for Schottky and Frenkel pairs, nearly all in halides, and a like calculation of neutral oxygen vacancies was 0.8 eV off."}}, "run_times": {"this_property": ["Our DFT code, r²SCAN single point (16 atoms, 36 k-points): 8 s on 4 vCPUs (AMD EPYC 9R45).", "Our DFT code, HSE06 single point with band energies (16 atoms, 54 k-points, bands at 1 k-point): 3.1 min on 16 vCPUs (AMD EPYC).", "Our DFT code, r²SCAN single point with band energies (16 atoms, 60 k-points, bands at 4 k-points): 22 s on 4 vCPUs (AMD EPYC).", "Our DFT code, r²SCAN DFPT Γ-point phonons, permittivity and Born charges with their ground state (16 atoms, 90 k-points, 384-point k-mesh for the field's response in a reduced basis): 13 min on 16 vCPUs (AMD EPYC).", "pydefect, finite-size charge corrections, 21 runs: 2 to 5 s each on 4 vCPUs, summing to 65 s.", "Its runs, timed or not, include those on the perfect crystal, and any on an element, but not those behind its hull of competing phases."]}}